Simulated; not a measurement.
{"formula": "Hf4AuIn", "space_group": "P4/mmm", "property": "Bader charges", "method": {"name": "r²SCAN, with Bader's analysis of the density", "program": "our DFT code", "known_error": "In our tests on over 100 crystals, our DFT code's and VASP's mean charges of an element differed by 0.01 e in the median, and by about 0.3 e at most, in perchlorates, where our DFT code's match a calculation with all the electrons."}, "notes": ["A Bader charge is not an oxidation state: in a salt it's usually smaller, and in an alloy it also counts how the atoms share the space.", "Our own script averages the atoms' charges, and gives any maximum of the density on a bond between two like atoms of a non-metal or metalloid to those atoms.", "Electrons between the atoms, as in an electride, count as an atom's unless the density has a maximum there.", "The values leave out spin–orbit coupling."], "caution": "Some of these results are doubtful; see the notes after them.", "structure": {"cell": {"a": 3.165, "c": 12.716}, "sites": [["Hf", "2g", 0, 0, 0.319], ["Hf", "2h", 0.5, 0.5, 0.1528], ["Au", "1a", 0, 0, 0], ["In", "1d", 0.5, 0.5, 0.5]], "relaxed_in": "r²SCAN", "starting_structure": "a calculated one from the Alexandria database"}, "values": {"mean_charges_e": {"Hf": null, "Au": -1.47, "In": -0.88}, "mean_basin_volumes_Å3": {"Hf": 18.6, "Au": 24.2, "In": 26.6}, "electrons_outside_the_atoms_per_formula_unit": null}, "ground_state": {"method": "r²SCAN", "program": "our DFT code", "energy_above_hull_meV_per_atom": 9, "magnetic_order": "none"}, "notes_on_the_results": {"notes": ["The density has maxima away from the nuclei, whose 0.51 electrons per formula unit belong to no atom.", "Some are so faint that a small change of the density could remove them. Hf has +0.72 e with them and about +0.59 without, so its charge is not settled."]}, "run_times": {"this_property": ["Our DFT code, r²SCAN single point with Bader charges (6 atoms, 676 k-points): 47 s on 4 vCPUs (AMD EPYC)."]}}